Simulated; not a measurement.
{"step": "Rh(CO)2* → Rh(CO)* + CO*", "face": "RhAl(110)", "about": "Part of a network of reactions for the thermal atomic layer deposition of RhAl on itself. The slab was cut from the crystal at rev-vdW-DF2's lattice (a = 2.990 Å), and is 6.4 Å thick, with its lowest 50% of atoms held and Al and Rh outermost. In rev-vdW-DF2 it had the lowest surface energy of 8 endings of 5 low-index faces that aren't polar, each in its smallest cell, at chemical potentials midway between those of the film's equilibria with its two neighbouring solids. In rev-vdW-DF2's tests of this slab with Cl, CO and an adatom, a finer k-mesh than the energies' moved an energy of adsorption by up to 0.04 eV (2.3%), a wider cell (where the site was the same) by 0.009 eV (0.5%), and more held layers by 0.06 eV (3.7%), where the percentages are of those energies' mean size.", "method": "Plane-wave PAW DFT in our DFT code. rev-vdW-DF2 made the structures and vibrations, from starts that learned potentials proposed, and r²SCAN+rVV10, optB88-vdW and RPBE are single points on those structures. optB88-vdW is close kin to rev-vdW-DF2, so their agreement shows little, and RPBE has no dispersion, so it binds large fragments too weakly. A star marks what is adsorbed. Each fragment is alone in its cell on a clean face, where a film that grows is crowded and rough. Energies are electronic, with no zero-point energy unless they say so. The slab is Al32Rh32, with its lowest 32 atoms held, in a cell of 1.01 nm² by 22.5 Å, with a dipole correction. Its k-mesh is 2×2 shifted for structures and 3×3 for energies, which are extrapolated from a Gaussian smearing of 0.2 eV. Each energy had a search for lower electronic states. rev-vdW-DF2's also tested for a magnet, and the other methods have spin only where it found one. Wavenumbers are with the slab held still, so by the reduced mass the stretch of a bond to one of its atoms is too low, by up to about half where that atom is much the lighter. Reactants and products are each at their lowest found, and apart, from runs that aren't among those timed here. Atoms count as bonded within 1.22 times the sum of their covalent radii plus 0.1 Å, and hollows of different stacking aren't told apart.", "search": "The learned potential PET-MAD began 18 scans and 40 guesses with the bonds half made, and refined the lowest, which it also tried at 24 other places. Another learned potential climbed from 32 copies of the lowest tops. DFT tried 3 of the lowest paths, and a lower one may exist. Moves between sites and conformers are taken to be faster than the step. One calculator jumped between all these structures, which is the likely cause of any warning on its trajectory's energy.", "known_errors": ["Against 15 barriers of small molecules on Ru, Rh, Ir and NiAl, derived from measurements (three are those of functionals that match molecular beams, one of them RPBE), the mean absolute error was 0.41 eV (46% of the mean size) in rev-vdW-DF2, 0.50 (55%) in r²SCAN+rVV10, 0.35 (39%) in optB88-vdW and 0.16 (18%) in RPBE. On average rev-vdW-DF2 put the 7 from the gas 0.56 eV (77%) too low, the 5 splittings on the surface 0.29 eV (31%) too low and the 3 recombinations 0.28 eV (22%) too high. In rev-vdW-DF2, 29 differences between them of over 0.2 eV (0.87 on average) were 58% off, and 86% had the right sign. So rev-vdW-DF2 missed our pass mark (0.2 eV and 25%, with differences under 50% off and 85% right in sign). RPBE met it. Trends between faces are barely tested. No measured case had a halogen, a precursor or a large ligand, or was on Mo or a silicide.", "In all 26 whole reactions that were checked against tabulated enthalpies (of metal halides, carbonyls and RuO₄), all four methods put the way from the gaseous precursor to the film too far uphill, by a mean 1.6 to 1.9 eV a molecule (47% to 57% of the mean size). Their spread doesn't show this error, and how it's shared among the steps is unknown.", "A random 162 steps were searched again on PET-MAD alone, about three times as hard and from another seed. In rev-vdW-DF2 its top was over 0.1 eV lower (about 14% of a typical barrier) in 24, and that much higher in 11. Only 10 of the lower ones were converged saddles that lead to the products, and those were at most 0.5 eV lower.", "As a test of the program alone, VASP made r²SCAN+rVV10 single points on the same structures for 1099 steps of smaller fragments without spin. Its barriers differed from our DFT code's by a mean 0.004 eV (0.6% of their mean size), and by at most 0.03."], "outcome": "The top is a saddle that was converged on DFT's forces, with a negative curvature along its mode. DFT relaxations from its two sides gave the structures before and after it. Those could stop at 0.05 eV/Å, so either may be a shelf and no true minimum.", "top_above_the_reactants_eV": {"rev-vdW-DF2": 0.65, "r²SCAN+rVV10": 0.61, "optB88-vdW": 0.63, "RPBE": 0.62, "range": "0.04 eV, 6% of their mean size (0.04 eV without RPBE)"}, "reaction_energy_eV": {"rev-vdW-DF2": 0.37, "r²SCAN+rVV10": 0.34, "optB88-vdW": 0.32, "RPBE": 0.16, "range": "0.21 eV, 71% of their mean size (0.05 eV without RPBE)", "signs": "agree"}, "rates": {"about": "By transition-state theory, at kT/h over the highest in free energy of the top and the two sides, with no tunnelling, diffusion or count of equivalent paths. Where two fragments meet, a constant is per site, and is to be multiplied by both coverages. The adsorbate's atoms vibrate harmonically on a rigid slab, with imaginary modes and those under 50 cm⁻¹ raised to that, which understates the entropy of what is loosely bound.", "°C": [200, 300, 400], "forward": {"rev-vdW-DF2_zero_point_change_to_the_top_eV": -0.03, "rev-vdW-DF2_prefactor_over_the_top_at_300_°C_per_s": "1.1e+13", "log10_rate_constant_per_s": {"rev-vdW-DF2": [6.3, 7.5, 8.4], "r²SCAN+rVV10": [6.8, 8.0, 8.8], "optB88-vdW": [6.5, 7.7, 8.5], "RPBE": [6.7, 7.8, 8.6], "range": [0.5, 0.5, 0.4], "range_without_RPBE": [0.5, 0.5, 0.4]}}, "backward": {"rev-vdW-DF2_zero_point_change_to_the_top_eV": -0.03, "rev-vdW-DF2_prefactor_over_the_top_at_300_°C_per_s": "2.0e+12", "log10_rate_constant_per_s": {"rev-vdW-DF2": [9.6, 10.1, 10.5], "r²SCAN+rVV10": [9.8, 10.2, 10.6], "optB88-vdW": [9.3, 9.8, 10.2], "RPBE": [7.8, 8.6, 9.2], "range": [2.0, 1.6, 1.4], "range_without_RPBE": [0.5, 0.4, 0.4]}}}, "in_rev-vdW-DF2": {"apart": {"Rh(CO)2*": "Rh to 2 Al and 2 Rh; C to 1 Rh (×2)", "Rh(CO)*": "Rh to 2 Al and 2 Rh", "CO*": "C to 1 Rh"}, "along_the_path": {"before": {"eV_against_the_top_on_the_structures_mesh": -0.68, "parting_Rh1–C4_Å": 2.04, "bonded": "Rh to 2 Al and 2 Rh; C to 1 Rh (×2)"}, "top": {"eV_against_the_top_on_the_structures_mesh": 0.0, "parting_Rh1–C4_Å": 2.63, "bonded": "Rh to 2 Al and 2 Rh; C to 2 Rh"}, "after": {"eV_against_the_top_on_the_structures_mesh": -0.26, "parting_Rh1–C4_Å": 3.69, "bonded": "Rh to 2 Al and 2 Rh; C to 1 Rh"}}, "at_the_top": {"bonds_to_the_slab_Å": {"Rh1–Al(s)": [2.37, 2.41], "Rh1–Rh(s)": [2.8, 2.88], "C4–Rh(s)": [1.93, 2.52]}, "own_bonds_Å": {"Rh1–C2": 1.86, "C2–O3": 1.16, "C4–O5": 1.18}, "bader_charge_e": -1.17, "bader_charges_e": {"Rh1": -0.62, "C2": 0.92, "O3": -1.12, "C4": 0.74, "O5": -1.1}, "work_function_eV": {"clean": 5.05, "with_it": 5.28}, "d_band_centre_of_the_bonded_atoms_when_clean_eV": -1.61, "largest_move_of_a_slab_atom_Å": 0.21, "wavenumbers_cm-1": "139i 40 63 88 103 127 161 183 298 346 375 395 471 1789 1964", "structure_Å": "Rh1 0.00 0.00 1.71; C2 -1.29 0.96 2.64; O3 -2.08 1.55 3.26; C4 2.61 0.34 1.59; O5 2.39 0.15 2.73; Al(s) 0.73 1.29 -0.13; Al(s) -0.98 -1.37 -0.01; Rh(s) -1.86 1.17 -0.14; Rh(s) 1.69 -1.28 -0.11; Rh(s) 3.34 1.06 -0.04"}}, "run_times": ["a search for a fragment's poses with the learned potential PET-MAD (69 atoms): 591 s on 16 vCPUs (Intel Xeon).", "a search for a step's saddles with the learned potential PET-MAD (69 atoms): 497 s on 16 vCPUs (AMD EPYC).", "rev-vdW-DF2 search for a saddle and its ends in our DFT code, with the learned potential PET-MAD choosing the steps, 2 runs (69 atoms): 195 to 389 s each on 16 vCPUs (AMD EPYC).", "rev-vdW-DF2 relaxation of a slab in our DFT code (64 atoms): 21 s on 16 vCPUs (AMD EPYC).", "rev-vdW-DF2 single point on a slab in our DFT code, with a search for lower electronic states, 3 runs (64 to 69 atoms): 12 to 261 s each on 16 vCPUs (AMD EPYC, Intel Xeon).", "r²SCAN+rVV10 single point on a slab in our DFT code, with a search for lower electronic states, 2 runs (64 to 69 atoms): 55 to 113 s each on 16 vCPUs (AMD EPYC).", "optB88-vdW single point on a slab in our DFT code, with a search for lower electronic states, 2 runs (64 to 69 atoms): 19 to 51 s each on 16 vCPUs (AMD EPYC).", "RPBE single point on a slab in our DFT code, with a search for lower electronic states, 2 runs (64 to 69 atoms): 16 to 29 s each on 16 vCPUs (AMD EPYC).", "searches for saddles and their ends with a learned potential, and not DFT (69 atoms): 33 s on one shared H100.", "rev-vdW-DF2 force constants of an adsorbate by finite differences in our DFT code (69 atoms): 389 s on 16 vCPUs (Intel Xeon)."]}